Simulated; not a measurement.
{"material": "amorphous Hf₀.₉In₀.₁O₁.₉₅ on Si", "family": "amorphous insulators on silicon, germanium and other cubic channels", "design": {"channel": "Si", "host": "Hf", "guest": "In", "share": 0.1, "nitrogen": 0}, "what": "one cell of amorphous Hf₀.₉In₀.₁O₁.₉₅", "formula": "Hf32In4O70", "method": "Quenched from the melt with the learned potential PET-MAD, which also gave the vibrations, and relaxed with its cell in r²SCAN (our DFT code). The gap with vibrations is from one snapshot, so its difference from the gap at rest is noisy. A gap is at Γ. It passes over one filled level for every 20 anions, and up to as many empty ones that are spread over fewer than ten atoms. The optical permittivity is from r²SCAN in VASP.", "check_against_measurements": {"summary": "This method failed its check, against internal photoemission from one group on 12 channels and photoemission from seven groups on silicon. Between channels, a change in the insulator's conduction edge over the channel's valence edge was 0.68 eV off (root mean square), where 0.5 was allowed and predicting no change gives 0.70. A change of insulator was 0.69 eV off for electrons, against 0.64, and 0.87 for holes, against 0.92. Without silica, both were about twice as far off as predicting no change. Against internal photoemission, the conduction edges of insulators other than silica lay 0.5 eV too low on silicon, on average, and 0.5 eV too high on germanium. Barriers for holes were 0.7 eV too high on average, and Al₂O₃'s and HfO₂'s on silicon 0.9 to 2.3 eV too high. Nine of the alloy channels weren't compared, SiGe among them. The channel's gap, which the barrier for electrons subtracts, is unchecked, as are the density, the permittivity and the bonds.", "properties": {}}, "caveats": ["By our own rule, a cell is partly crystallised if its cations' strongest Bragg peak is over half a perfect crystal's. Glassy ones have 0.15 to 0.4 of it, and some lie between.", "The hybrid's gaps of these glasses can miss those of real films by about 2 eV either way. Silica's is 9.9 eV against a measured 8.9 (Afanas'ev and Stesmans, 2000)."], "quench_ps": 14.1, "partly_crystallised": false, "density_g_cm3": 8.81, "optical_permittivity_zz": 4.188, "gap_ev": {"r2scan": 4.06, "hse06": 5.114, "dielectric_dependent_pbe0": 5.759, "dielectric_dependent_pbe0_with_vibrations": 5.606}, "cations": {"Hf": {"anions_around": 6.594, "median_bond_angstrom": 2.115}, "In": {"anions_around": 5.25, "median_bond_angstrom": 2.153}}, "largest_force_left_ev_angstrom": 0.024, "structure_from_learned_potential": {"lattice_angstrom": [[11.134, 0.0, 0.0], [0.0, 11.134, 0.0], [0.0, 0.0, 11.134]], "sites_fractional": [["O", 0.0696, 0.5553, 0.3157], ["O", 0.2222, 0.7571, 0.324], ["O", 0.9691, 0.3284, 0.4259], ["O", 0.4703, 0.0157, 0.2973], ["O", 0.7789, 0.8892, 0.2508], ["O", 0.6074, 0.4695, 0.8268], ["In", 0.6533, 0.5441, 0.2398], ["In", 0.6318, 0.9281, 0.7412], ["Hf", 0.7883, 0.9692, 0.4196], ["O", 0.8378, 0.0425, 0.0671], ["Hf", 0.1458, 0.399, 0.4202], ["O", 0.7173, 0.461, 0.0854], ["O", 0.3809, 0.1553, 0.9835], ["Hf", 0.7403, 0.5499, 0.727], ["Hf", 0.1998, 0.131, 0.008], ["O", 0.8893, 0.9811, 0.5697], ["Hf", 0.9515, 0.9358, 0.1914], ["O", 0.7744, 0.035, 0.8164], ["O", 0.4392, 0.6438, 0.8696], ["O", 0.2796, 0.5797, 0.1729], ["Hf", 0.7864, 0.2585, 0.3739], ["Hf", 0.5901, 0.8579, 0.2268], ["Hf", 0.9627, 0.4518, 0.1965], ["O", 0.0456, 0.8393, 0.0685], ["O", 0.1551, 0.0273, 0.6126], ["O", 0.1891, 0.9914, 0.8993], ["Hf", 0.942, 0.6412, 0.4272], ["O", 0.4507, 0.4581, 0.0332], ["O", 0.8365, 0.5457, 0.3017], ["O", 0.4074, 0.0643, 0.6569], ["Hf", 0.947, 0.3742, 0.6167], ["O", 0.3103, 0.6902, 0.5355], ["O", 0.8785, 0.2865, 0.2101], ["O", 0.5137, 0.8605, 0.6072], ["In", 0.0673, 0.1595, 0.3075], ["O", 0.224, 0.333, 0.9903], ["Hf", 0.2105, 0.3546, 0.7993], ["O", 0.237, 0.1761, 0.7721], ["O", 0.6173, 0.8949, 0.4155], ["Hf", 0.9092, 0.8351, 0.6562], ["O", 0.8304, 0.6141, 0.862], ["O", 0.1671, 0.3171, 0.6045], ["O", 0.5873, 0.6162, 0.6493], ["Hf", 0.1448, 0.8156, 0.9069], ["Hf", 0.7597, 0.1956, 0.7184], ["Hf", 0.1711, 0.6442, 0.6508], ["Hf", 0.4578, 0.122, 0.1521], ["O", 0.2371, 0.7923, 0.7464], ["O", 0.5835, 0.702, 0.1226], ["O", 0.6022, 0.2236, 0.8151], ["Hf", 0.2874, 0.9292, 0.2963], ["O", 0.4761, 0.4373, 0.5661], ["Hf", 0.4549, 0.5102, 0.7325], ["Hf", 0.0632, 0.0715, 0.7606], ["O", 0.3969, 0.3391, 0.7887], ["O", 0.2872, 0.043, 0.151], ["O", 0.6485, 0.3702, 0.3509], ["O", 0.0468, 0.1809, 0.911], ["O", 0.6542, 0.071, 0.6124], ["O", 0.3299, 0.9818, 0.4638], ["O", 0.3986, 0.275, 0.2326], ["O", 0.4161, 0.7965, 0.2472], ["Hf", 0.3089, 0.4023, 0.1426], ["Hf", 0.633, 0.7413, 0.5291], ["O", 0.8096, 0.7736, 0.4757], ["O", 0.7413, 0.7812, 0.699], ["O", 0.9497, 0.1968, 0.6944], ["O", 0.7882, 0.2738, 0.5515], ["O", 0.0416, 0.427, 0.7781], ["O", 0.2594, 0.7485, 0.0304], ["Hf", 0.3695, 0.6427, 0.3539], ["In", 0.3242, 0.879, 0.6177], ["O", 0.2679, 0.5167, 0.7328], ["O", 0.9793, 0.7674, 0.2842], ["O", 0.205, 0.2169, 0.4065], ["O", 0.5838, 0.9812, 0.1004], ["O", 0.8465, 0.5447, 0.5742], ["O", 0.5345, 0.0045, 0.8735], ["Hf", 0.5194, 0.046, 0.4862], ["O", 0.6751, 0.116, 0.3875], ["O", 0.3056, 0.4698, 0.4004], ["Hf", 0.4233, 0.6469, 0.0399], ["O", 0.0205, 0.5894, 0.0809], ["Hf", 0.6838, 0.0784, 0.9731], ["O", 0.5607, 0.6649, 0.3874], ["O", 0.5939, 0.2135, 0.0714], ["O", 0.8989, 0.0821, 0.3301], ["O", 0.9612, 0.3888, 0.0212], ["O", 0.0784, 0.6607, 0.8274], ["Hf", 0.6213, 0.3699, 0.9774], ["Hf", 0.9204, 0.2132, 0.0402], ["Hf", 0.4735, 0.3708, 0.4063], ["Hf", 0.1218, 0.7016, 0.1822], ["O", 0.0327, 0.7418, 0.5672], ["Hf", 0.4376, 0.1551, 0.8123], ["O", 0.4693, 0.5038, 0.2652], ["O", 0.7763, 0.2419, 0.9383], ["O", 0.1305, 0.3572, 0.228], ["O", 0.0706, 0.5197, 0.5417], ["O", 0.1081, 0.9694, 0.2977], ["O", 0.0016, 0.9028, 0.7947], ["Hf", 0.2648, 0.1609, 0.5686], ["O", 0.4349, 0.2066, 0.4778], ["Hf", 0.9751, 0.5341, 0.9101], ["O", 0.8096, 0.3834, 0.7429], ["O", 0.0556, 0.1129, 0.1268]]}, "structure_after_r2scan": {"lattice_angstrom": [[11.323, 0.237, 0.118], [0.237, 11.113, -0.181], [0.118, -0.181, 10.93]], "sites_fractional": [["O", 0.0677, 0.5613, 0.3281], ["O", 0.2268, 0.7673, 0.3266], ["O", 0.9764, 0.3269, 0.4282], ["O", 0.4734, 0.0104, 0.2826], ["O", 0.775, 0.8876, 0.2548], ["O", 0.6043, 0.4732, 0.8261], ["In", 0.6557, 0.5389, 0.2364], ["In", 0.6071, 0.918, 0.7379], ["Hf", 0.7773, 0.9679, 0.4361], ["O", 0.8515, 0.0423, 0.074], ["Hf", 0.1485, 0.3992, 0.4251], ["O", 0.6943, 0.4404, 0.0763], ["O", 0.3861, 0.1804, 0.9806], ["Hf", 0.7386, 0.5521, 0.7359], ["Hf", 0.2075, 0.147, 0.0064], ["O", 0.8883, 0.9834, 0.5786], ["Hf", 0.9429, 0.931, 0.2022], ["O", 0.7697, 0.9979, 0.8007], ["O", 0.4389, 0.6572, 0.8768], ["O", 0.2791, 0.587, 0.1778], ["Hf", 0.7827, 0.2521, 0.3718], ["Hf", 0.5951, 0.8521, 0.2235], ["Hf", 0.9688, 0.4514, 0.2057], ["O", 0.0345, 0.8324, 0.0721], ["O", 0.1712, 0.0242, 0.6118], ["O", 0.1929, 0.9978, 0.9025], ["Hf", 0.9365, 0.6447, 0.4437], ["O", 0.4385, 0.4648, 0.0282], ["O", 0.8358, 0.5503, 0.3029], ["O", 0.4211, 0.0698, 0.6465], ["Hf", 0.9465, 0.3727, 0.6233], ["O", 0.2944, 0.6829, 0.5342], ["O", 0.8819, 0.2866, 0.2153], ["O", 0.4967, 0.8385, 0.6127], ["In", 0.0581, 0.1584, 0.314], ["O", 0.222, 0.3491, 0.9913], ["Hf", 0.2171, 0.3638, 0.8011], ["O", 0.2499, 0.1816, 0.7728], ["O", 0.6099, 0.8878, 0.4137], ["Hf", 0.8874, 0.8515, 0.6865], ["O", 0.8309, 0.6176, 0.8719], ["O", 0.1831, 0.3228, 0.6042], ["O", 0.5901, 0.6036, 0.6432], ["Hf", 0.1457, 0.8242, 0.9156], ["Hf", 0.7723, 0.1797, 0.7145], ["Hf", 0.1583, 0.6461, 0.6633], ["Hf", 0.4681, 0.1171, 0.1349], ["O", 0.2294, 0.7967, 0.7459], ["O", 0.5945, 0.6923, 0.1224], ["O", 0.6106, 0.2256, 0.7937], ["Hf", 0.2913, 0.9311, 0.2792], ["O", 0.4567, 0.4481, 0.5579], ["Hf", 0.4533, 0.5192, 0.733], ["Hf", 0.0766, 0.0729, 0.7626], ["O", 0.4043, 0.3486, 0.791], ["O", 0.3003, 0.045, 0.135], ["O", 0.6503, 0.3735, 0.3539], ["O", 0.0567, 0.1942, 0.9072], ["O", 0.6604, 0.0398, 0.5927], ["O", 0.3372, 0.9787, 0.4524], ["O", 0.4123, 0.2733, 0.2233], ["O", 0.4173, 0.7899, 0.2266], ["Hf", 0.3083, 0.4075, 0.1538], ["Hf", 0.627, 0.7331, 0.5289], ["O", 0.7997, 0.7775, 0.484], ["O", 0.7288, 0.7687, 0.7089], ["O", 0.9613, 0.1947, 0.6904], ["O", 0.7922, 0.2615, 0.551], ["O", 0.0445, 0.4314, 0.7814], ["O", 0.2541, 0.7598, 0.0435], ["Hf", 0.365, 0.6416, 0.3539], ["In", 0.3115, 0.8714, 0.603], ["O", 0.2679, 0.5263, 0.7432], ["O", 0.9788, 0.7748, 0.3022], ["O", 0.2029, 0.2093, 0.4023], ["O", 0.6008, 0.9694, 0.0923], ["O", 0.8444, 0.5398, 0.5773], ["O", 0.5345, 0.017, 0.8775], ["Hf", 0.5165, 0.0479, 0.4719], ["O", 0.6676, 0.1183, 0.3783], ["O", 0.3035, 0.4611, 0.3772], ["Hf", 0.4213, 0.6567, 0.0515], ["O", 0.0283, 0.5847, 0.0921], ["Hf", 0.7048, 0.0602, 0.9707], ["O", 0.5485, 0.6628, 0.3881], ["O", 0.607, 0.2012, 0.0523], ["O", 0.8945, 0.0751, 0.3416], ["O", 0.9433, 0.3956, 0.0259], ["O", 0.0777, 0.6676, 0.8427], ["Hf", 0.5885, 0.3689, 0.9702], ["Hf", 0.9241, 0.2165, 0.035], ["Hf", 0.4744, 0.3708, 0.3986], ["Hf", 0.1188, 0.7054, 0.1924], ["O", 0.0091, 0.7416, 0.5956], ["Hf", 0.4465, 0.1644, 0.8048], ["O", 0.4713, 0.5025, 0.2573], ["O", 0.8018, 0.2032, 0.9075], ["O", 0.1362, 0.3634, 0.2297], ["O", 0.0686, 0.5199, 0.5517], ["O", 0.1121, 0.9718, 0.2804], ["O", 0.0035, 0.917, 0.8065], ["Hf", 0.2717, 0.1615, 0.563], ["O", 0.4306, 0.211, 0.4691], ["Hf", 0.9752, 0.5397, 0.9194], ["O", 0.8108, 0.3818, 0.7457], ["O", 0.0677, 0.1415, 0.1252]]}, "run_times": ["r²SCAN and HSE06 on the channel's crystal in our DFT code (8 atoms): 26 s on 16 vCPUs (Intel Xeon).", "melt, quench and vibrations of the glass with PET-MAD, 6 runs (106 atoms): 1,585 to 1,782 s each on 4 vCPUs (AMD EPYC, Intel Xeon).", "r²SCAN relaxation of the glass in our DFT code, 6 runs (106 atoms): 212 to 595 s each on 16 vCPUs (AMD EPYC).", "levels of the glass in our DFT code, once with HSE06 and twice with dielectric-dependent PBE0, 6 runs (106 atoms): 540 to 1,050 s each on 16 vCPUs (AMD EPYC).", "melt and quench of the insulator on the channel with PET-MAD, 10 runs (216 atoms): 1,036 to 1,395 s each on 16 vCPUs (AMD EPYC).", "r²SCAN relaxation of the stack in our DFT code, 10 runs (216 atoms): 170 to 409 s each on 16 vCPUs (AMD EPYC, Intel Xeon)."]}